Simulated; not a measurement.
{"formula": "EuVO4", "space_group": "I4_1/amd", "property": "relaxed structure and ground state", "method": {"name": "optB88-vdW", "program": "VASP 6.6.1", "in_general": "The crystal is relaxed with density functional theory in VASP, a plane-wave PAW code, using optB88-vdW, a nonlocal van der Waals functional, with spin. DFT starts from a learned potential's guess (PET-MAD or PET-OMat) where that lies near the starting structure, and from the starting structure too where the guess goes far. A few collinear magnetic orders are tried wherever a moment survives, and the relaxation keeps the starting symmetry unless such an order lowers it. All this is at 0 K, for perfectly ordered crystals, without zero-point energy, spin–orbit coupling or a Hubbard U. VASP gives the energies, forces and stresses, and our own optimiser moves the atoms and the cell, with the stress corrected for the finite cutoff.", "caveats": ["The ground state's runs didn't search the filling of the open d or f shell, so a state of lower energy, perhaps with a gap, may have been missed."]}, "caution": "Some of these results are doubtful; see the notes after them.", "values": {"volume_Å3_per_atom": 14.22, "density_g_per_cm3": 5.19, "formation_energy_eV_per_atom": -2.988, "band_gap_eV": 0.0, "magnetic_order": "ferromagnetic", "net_spin_moment_μB_per_formula_unit": 6.0, "largest_atomic_spin_moment_μB": 6.02}, "structure": {"origin_choice": 2, "cell": {"a": 7.292, "c": 6.418}, "sites": [["Eu", "4a", 0, 0.75, 0.125], ["V", "4b", 0, 0.25, 0.375], ["O", "16h", 0, 0.0677, 0.2048]], "relaxed_in": "optB88-vdW", "starting_structure": "a calculated one from the Materials Project", "before_relaxation": {"space_group": "I4_1/amd", "origin_choice": 2, "cell": {"a": 7.295, "c": 6.402}, "sites": [["Eu", "4a", 0, 0.75, 0.125], ["V", "4b", 0, 0.25, 0.375], ["O", "16h", 0, 0.0685, 0.2043]]}}, "notes_on_the_results": {"notes": ["Relaxed EuVO₄: space group I4_1/amd, 12 atoms in the primitive cell, 14.22 Å³ per atom, 5.19 g/cm³", "Neighbours: Eu has 8 O (4 at 2.37 and 4 at 2.50 Å) [distorted EuO₈ triangular dodecahedron]. V has 4 O at 1.72 Å [VO₄ tetrahedron, angles 101 to 114°]. O has 1 V at 1.72 Å and 2 Eu at 2.37 and 2.50 Å. The shortest Eu–V distance is 3.21 Å, Eu–Eu 3.98 Å and V–V 3.98 Å.", "Formation energy: −2.988 eV per atom, from bcc Eu (space group Im-3m, antiferromagnetic in optB88-vdW), bcc V (space group Im-3m) and O₂ molecules.", "A moment of about 6 μB marks Eu as trivalent, or nearly so. The real trivalent ion has no moment in its ground state, since its orbital moment, which is left out here, cancels its spin. Functionals also tend to put its one empty majority-spin 4f level too low, which can make a gap far too narrow.", "Magnetism: ferromagnetic, with a net moment of 6.00 μB per formula unit (μ₀M = 0.820 T). The moments within atomic spheres, whose radii are about 0.4 of each atom's shortest bond and so grow with it, are Eu 6.02, O −0.05 μB.", "No state is clearly lower than this one, of those found from 14 collinear starts. On the structure relaxed from parallel spins, rougher runs with fewer k-points give the states these energies in meV per Eu, by the share of Eu–Eu pairs that are opposed: parallel, 0; 1/4 at 3.98 Å and 1/4 at 6.04 Å, +14.9; 1/4 at 3.98 Å and 3/4 at 6.04 Å, +19.0; half at 3.98 Å and half at 6.04 Å, +21; all at 3.98 Å and all at 6.04 Å, +65. With each relaxed and with the full k-points, the best other state of short period lies 18.7 meV per Eu higher. An order that turns over less often, as with two layers up and two down, or unevenly, as with one spin in four, lies closer to parallel spins, at +15.0 meV per Eu with the full k-points, but isn't counted as the best other state. The list leaves out further states, from +30 up.", "Band gap (optB88-vdW): none, as the valence and conduction bands overlap, by at least 0.05 eV. The density of states at the Fermi level, averaged over about 0.1 eV, is 1.58 per eV per atom. Its spin polarisation is 100%, in favour of the majority spin. It is a half-metal: the minority spin has a gap of 3.13 eV, with the Fermi level 0.60 eV above the gap's lower edge. But optB88-vdW puts europium's filled 4f states too high, which often closes a gap, and makes what is said of the two spins unreliable. The electrons here nearly fill whole bands, so the real crystal may well be a semiconductor."], "on_the_method": {"caveats": ["A moment of about 6 μB marks Eu as trivalent, or nearly so. The real trivalent ion has no moment in its ground state, since its orbital moment, which is left out here, cancels its spin. Functionals also tend to put its one empty majority-spin 4f level too low, which can make a gap far too narrow.", "The density of states at the Fermi level, averaged over about 0.1 eV, is 1.58 per eV per atom. Its spin polarisation is 100%, in favour of the majority spin. It is a half-metal: the minority spin has a gap of 3.13 eV, with the Fermi level 0.60 eV above the gap's lower edge. But optB88-vdW puts europium's filled 4f states too high, which often closes a gap, and makes what is said of the two spins unreliable."]}}, "run_times": {"this_calculation": ["VASP, optB88-vdW single point, 13 runs (12 atoms, spin-polarised): from 92 s to 8.2 min (both of those: 45 k-points, light settings) on 16 vCPUs, summing to 45 min.", "VASP, optB88-vdW single point, 9 runs (spin-polarised): from 6.3 min (24 atoms, 36 k-points, light settings) to 2.8 h (48 atoms, 64 k-points) on 32 vCPUs, summing to 5.1 h.", "The learned potential PET-OMat, finite-difference Hessian to precondition DFT's relaxation, 7 runs: from 7 s (12 atoms) to 12 s (48 atoms) on 4 vCPUs (AMD EPYC), summing to 71 s.", "VASP, optB88-vdW relaxation, 3 runs (12 atoms, spin-polarised): from 9.5 min (5×5×5 k-mesh, 4 steps) to 26 min (108 k-points, 6 steps) on 16 vCPUs, summing to 54 min.", "VASP, optB88-vdW relaxation, 4 runs (spin-polarised): from 35 min (24 atoms, 54 k-points, 7 steps) to 2.7 h (48 atoms, 36 k-points, 5 steps) on 32 vCPUs (AMD EPYC), summing to 6.7 h.", "VASP, optB88-vdW single point with band energies (12 atoms, 256 k-points, bands at 104 k-points, spin-polarised): 12 min on 16 vCPUs (AMD EPYC).", "Together these used 409 vCPU-hours."]}}